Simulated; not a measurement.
{"formula": "CdS", "space_group": "R3m", "property": "lattice thermal conductivity", "of": {"temperature_K": 600}, "method": {"name": "the phonons' Boltzmann equation with three-phonon, four-phonon and isotope scattering, and wave-like tunnelling between branches, on forces from r²SCAN+rVV10", "program": "The DFT code, phono3py 4.13 and FourPhonon 1.3, with our own scripts for the force constants", "known_error": "In our tests near 300 K, some in PBEsol, crystals that were too anharmonic for this method or had imaginary modes came out at 0.3 to 4 times the measured value."}, "notes": ["An element's sites are numbered in the order in which the structure lists them.", "Wavevectors q are in the reciprocal axes of the conventional cell.", "The remaining notes are on the crystal's structure and ground state.", "The gap in r²SCAN+rVV10 is typically 20 to 30% too narrow, by our tests."], "caution": "Some of these results are doubtful; see the notes after them.", "structure": {"cell": {"a": 4.141, "c": 30.343}, "sites": [["Cd", "3a", 0, 0, 0], ["Cd", "3a", 0, 0, 0.2221], ["Cd", "3a", 0, 0, 0.4444], ["S", "3a", 0, 0, 0.0836], ["S", "3a", 0, 0, 0.3057], ["S", "3a", 0, 0, 0.528]], "relaxed_in": "r²SCAN+rVV10", "starting_structure": "a calculated one from the Alexandria database"}, "values": {"conductivity_W_per_m_K": null}, "ground_state": {"method": "r²SCAN+rVV10", "program": "dft", "energy_above_hull_meV_per_atom": 0, "magnetic_order": "none"}, "notes_on_the_results": {"notes": ["The conductivity isn't settled, since in displacements as large as thermal motion's at 600 K the cubic forces are 33.9% of the harmonic ones, and we trust force constants of the lattice at rest only up to 30%. Its phonons' widths are on average 2.7% of their frequencies. The fitted force constants give no imaginary phonon.", "The solution itself came to 3.48 W/(m K), as a mean over directions. That and the figures below may be far off, and count as no values. In our tests, crystals that were too anharmonic mostly came out at 0.4 to 0.9 times their measured conductivities, but CuI at 4 times. The force constants were fitted to the forces in 186 randomly displaced supercells, with Born charges found by perturbation theory with r²SCAN.", "By direction, the solution came to 3.38 W/(m K) in the plane of a and b, and 3.67 along c.", "The heat capacity is 1.62 MJ/(m³ K). In displacements as large as classical thermal motion's, the cubic forces are 34% of the harmonic ones. The strongest bonds set that figure, which says little of a loosely held atom. Over all the modes, most of which carry little heat, the phonons' widths are on average 2.7% of their frequencies, and would be 1.0% without four-phonon scattering. Four-phonon collisions make 49% of the scattering of those that carry the heat.", "Half of the heat is carried by phonons below 39 cm⁻¹, and nine tenths below 86, in a spectrum that reaches 301 and whose widest gap runs from 144 to 231. Half is carried by free paths of over 34 nm, in modes that hold 1.6% of the heat capacity. Half is carried by phonons that are faster than 1.7 km/s, and half by those that live longer than 16 ps. These medians follow whichever modes still carry the heat, so more scattering can raise them.", "By frequency, in steps of 20 cm⁻¹ from zero, the shares of the heat are 17, 35, 24, 12, 3 and 3%, with 5% above 120. By branch, counted from the lowest at each wavevector, the first 6 carry 19, 23, 17, 5, 9 and 4%, and the other 12 together 22%.", "These are the 8 modes with the largest shares of the heat on this mesh of 2,025 wavevectors, each with its number of equivalent wavevectors, its frequency, speed and lifetime, and their joint share: branch 3 at q = (0, 0, 1/3), ×2, 17 cm⁻¹, 4.6 km/s, 200 ps, 3.8%; branch 3 at q = (1/15, 0, 0), ×6, 26 cm⁻¹, 4.2 km/s, 33 ps, 3.0%; branch 3 at q = (1/15, 0, 1/3), ×6, 31 cm⁻¹, 4.2 km/s, 28 ps, 2.1%; branch 3 at q = (0, 1/15, 1/3), ×6, 29 cm⁻¹, 4.0 km/s, 29 ps, 1.9%; branch 1 at q = (1/15, 0, 0), ×6, 11 cm⁻¹, 1.7 km/s, 130 ps, 1.9%; branch 2 at q = (1/15, 0, 0), ×6, 11 cm⁻¹, 1.8 km/s, 100 ps, 1.8%; branch 2 at q = (0, 1/15, 1/3), ×6, 13 cm⁻¹, 1.8 km/s, 110 ps, 1.5%; branch 2 at q = (1/15, 0, 1/3), ×6, 12 cm⁻¹, 2.2 km/s, 65 ps, 1.3%. The modes nearest Γ also stand for the longer waves that the mesh misses, so their shares, and those of the lowest frequencies, depend on the mesh. The four-phonon rates are sampled at random, so the lifetime and share of a mode that is scattered mostly that way can be far off.", "It would be 154% higher without four-phonon scattering, 1% higher with one isotope of each element, and 1% lower by relaxation times, which treat every collision as resisting the flow. The rise without four-phonon scattering is more than those collisions' share suggests, partly since it rests on modes with little other scattering, which are sampled coarsely. Tunnelling between modes gives 3% of it, or 0.12 W/(m K), which is left out of the shares of the heat above. Our own correction for the longest sound waves, which phono3py's mesh samples poorly, gives 8% of the conductivity. In grains of 100 nm, whose walls scatter every phonon, it is 2.40 W/(m K), or 69% as much. That includes 0.12 W/(m K) of tunnelling, which was calculated again with the walls' scattering added to the modes' widths. Of the heat in those grains, tunnelling aside, half is carried below 47 cm⁻¹ and nine tenths below 108, and the lowest three branches carry 49%. With tunnelling, the conductivity within such a grain is 2.42 W/(m K) along a, 2.42 along b and 2.34 along c. Tunnelling isn't calculated again for the mean values without four-phonon scattering and with one isotope of each element, but is held at 0.12 W/(m K).", "By the fitted force constants, the lowest optical mode at Γ is 37 cm⁻¹, moving the atoms mostly perpendicular to c, with 82% of its kinetic energy on Cd (55% on Cd1 and 14% on Cd2) and 18% on S (12% on S2); and the lowest mode of the waves that double the cell, at q = (0, 0, 3/2), is 25 cm⁻¹, moving the atoms mostly perpendicular to c, with 80% of its kinetic energy on Cd (45% on Cd1 and 35% on Cd3) and 20% on S (11% on S2). Under 40 cm⁻¹ the fit can be off by tens of cm⁻¹, and can hide a weak instability. A mode can be low because its atoms are heavy, so these shares needn't show which atom is held most loosely.", "A separate calculation of its harmonic spectrum, by frozen waves, found no imaginary mode at its own wavevectors."]}, "run_times": {"this_property": ["Drawing of randomly displaced supercells: 1 s on 4 vCPUs (AMD EPYC).", "r²SCAN+rVV10 single point, 144 runs: from 14 s (24 atoms, 2×2×2 k-mesh) to 37 s (30 atoms, 8 k-points) on 4 vCPUs, summing to 50 min.", "r²SCAN+rVV10 single point, 46 runs: from 9 s (24 atoms, 16 k-points) to 29 s (30 atoms, 36 k-points) on 16 vCPUs (AMD EPYC), summing to 9.4 min.", "r²SCAN DFPT permittivity and Born charges with their ground state (6 atoms, 98 k-points, 784-point k-mesh for the density and further k-points of its own for the field's response): 83 s on 4 vCPUs (AMD EPYC).", "phono3py and FourPhonon, phonon Boltzmann transport with three-phonon scattering and randomly sampled four-phonon processes, after a fit of force constants to given forces (6 atoms, 2,025 three-phonon q-points): 2.8 min on 16 vCPUs (Intel Xeon).", "Together these used 6.7 vCPU-hours."]}}